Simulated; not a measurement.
{"formula": "Ge", "space_group": "Fd-3m", "property": "sound speeds, the Debye temperature, and rough estimates of the thermal conductivity", "method": {"name": "Christoffel's equation for sound, starting from the crystal as relaxed in PBEsol", "program": "dft", "run_in": "PBEsol", "by_quantity": ["Debye temperature, longitudinal speed of sound, transverse speed of sound: PBEsol, from the elastic constants"], "in_general": "The elastic constants, from strained cells in the ground state's own method, give the speeds and the Debye temperature. Cahill's model gives the conductivity of a glass, and Slack's formula a rough one for the crystal, with no scattering calculated and the anharmonicity guessed from Poisson's ratio. In our test on 51 measured crystals, with r²SCAN's elastic constants, Slack's was typically off by a factor of 2.6, either way. The ground state's own program gives the stresses. Our own scripts fit the elastic constants to them, and apply the published formulas."}, "values": {"longitudinal_sound_speed_of_a_polycrystal_in_km/s": 5.0, "shear_sound_speed_of_a_polycrystal_in_km/s": 3.03, "Debye_mean_of_the_sound_speeds_in_km/s": 3.33, "highest_sound_speed_in_any_direction_in_km/s": 5.28, "lowest_sound_speed_in_any_direction_in_km/s": 2.59, "acoustic_impedance_of_a_polycrystal_in_MRayl": 26.4, "Debye_temperature_from_the_elastic_constants_in_K": 349, "least_lattice_thermal_conductivity_at_300_K_by_Cahill's_model_in_W/(m_K)": 0.71, "lattice_thermal_conductivity_at_300_K_by_Slack's_formula_in_W/(m_K)": null}, "structure": {"origin_choice": 2, "cell": {"a": 5.676}, "sites": [["Ge", "8a", 0.125, 0.125, 0.125]], "relaxed_in": "PBEsol", "starting_structure": "a measured one from the Crystallography Open Database"}, "notes_on_the_results": {"notes": ["Sound, from the elastic constants by the DFT code's PBEsol: in a polycrystal 5.00 km/s lengthwise and 3.03 in shear, from a bulk modulus of 67.5 GPa, a shear modulus of 48.5 GPa and a density of 5.28 g/cm³. Its acoustic impedance is 26.4 MRayl.", "The three waves' speeds in km/s are 4.66, 3.37 and 3.37 along a. Over all directions they range from 2.59 to 5.28.", "Debye temperature: 349 K, from a mean speed of 3.33 km/s, which is over the single crystal's directions and weights the slowest waves most.", "Cahill's model gives 0.71 W/(m K) at 300 K for the conductivity that its lattice would have as a glass, which is roughly the least that it could have.", "In PBEsol it is a metal, whose electrons carry and scatter heat, so Slack's estimate is left out."]}, "run_times": {"this_calculation": ["PBEsol relaxation in a fixed cell for the elastic constants, 2 runs (2 atoms, 20×20×20 k-mesh, 3 steps): 8 to 11 s each on 16 vCPUs (Intel Xeon)."]}}